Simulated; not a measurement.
{"formula": "CrMn4Ru", "space_group": "C2", "property": "Bader charges", "method": {"name": "r²SCAN, with Bader's analysis of the density", "program": "our DFT code", "known_error": "In our tests on over 100 crystals, our DFT code's and VASP's mean charges of an element differed by 0.01 e in the median, and by about 0.3 e at most, in perchlorates, where our DFT code's match a calculation with all the electrons."}, "notes": ["Sites are numbered by element in the order of the structure's list, and are given only where an element's atoms differ by 0.05 e or more.", "A Bader charge is not an oxidation state: in a salt it's usually smaller, and in an alloy it also counts how the atoms share the space.", "Our own script averages the atoms' charges, and gives any maximum of the density on a bond between two like atoms of a non-metal or metalloid to those atoms.", "Electrons between the atoms, as in an electride, count as an atom's unless the density has a maximum there.", "The remaining notes are on the crystal's structure and ground state.", "r²SCAN puts the magnetic metals Cr, Fe and Co too low in energy beside many of their compounds, so one that has been made can seem unstable, most of all where that element is among its competing phases.", "r²SCAN can give a metal moments that are too large, or that the real one lacks, and can choose the wrong order.", "r²SCAN's large moments on Mn made several metals' volumes over 5% too large in our tests."], "values": {"mean_charges_e": {"Cr": 0.56, "Mn": 0.08, "Ru": -0.89}, "charges_of_unlike_sites_e": {"Mn1": 0.05, "Mn2": 0.11}, "mean_basin_volumes_Å3": {"Cr": 12.7, "Mn": 12.8, "Ru": 19.8}}, "structure": {"cell": {"a": 6.904, "b": 6.836, "c": 4.831, "beta": 132.78}, "sites": [["Cr", "2a", 0, 0, 0], ["Mn", "4c", 0.0648, 0.6268, 0.8046], ["Mn", "4c", 0.2478, 0.8912, 0.6947], ["Ru", "2b", 0, 0.2616, 0.5]], "relaxed_in": "r²SCAN", "starting_structure": "a calculated one from the Alexandria database"}, "ground_state": {"method": "r²SCAN", "program": "our DFT code", "energy_above_hull_meV_per_atom": 247, "magnetic_order": "antiferromagnetic"}, "notes_on_the_results": {"notes": ["The remaining notes are on the crystal's structure and ground state.", "The crystal's relaxation began in space group F-43m with 6 atoms in the primitive cell, and didn't keep that symmetry."]}, "run_times": {"this_property": ["Our DFT code, r²SCAN single point with Bader charges (12 atoms, 500 k-points, spin-polarised): 43 s on 16 vCPUs (AMD EPYC)."]}}